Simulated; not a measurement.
{"formula": "LiAc(SO4)2", "space_group": "P-3m1", "property": "spin–orbit splittings at the band edges", "method": {"name": "r²SCAN with spin–orbit coupling", "program": "dft", "known_error": "In our tests on 11 semiconductors with no atom heavier than tellurium, r²SCAN's split-off energies were typically 5% under the measured ones (in Carrier and Wei, arXiv:cond-mat/0403409), while its gaps are usually too narrow, and its spin splittings have had only one test against measurement (Sakano et al., arXiv:1205.3005)."}, "notes": ["The bands, and so the gap, were made self-consistent with spin–orbit coupling, with no atom moved.", "The crystal has an inversion, which with time reversal keeps every level twofold, so no band's spins are split.", "The remaining notes are on the crystal's structure and ground state.", "The gap in r²SCAN is typically 20 to 30% too narrow, by our tests."], "values": {"r²SCAN_gap_without_the_coupling_eV": 6.29, "r²SCAN_gap_with_the_coupling_eV": 6.31, "valence_top_at": "Γ", "conduction_bottom_at": "Γ", "valence_spin_splitting_meV": 0, "valence_spin_splitting_coefficient_α_eV_Å": 0, "conduction_spin_splitting_meV": 0, "conduction_spin_splitting_coefficient_α_eV_Å": 0}, "structure": {"cell": {"a": 5.154, "c": 6.995}, "sites": [["Li", "1a", 0, 0, 0], ["Ac", "1b", 0, 0, 0.5], ["S", "2d", "1/3", "2/3", 0.2621], ["O", "2d", "1/3", "2/3", 0.478], ["O", "6i", 0.1764, 0.8236, 0.1988]], "relaxed_in": "r²SCAN", "starting_structure": "a calculated one from the Alexandria database"}, "ground_state": {"method": "r²SCAN", "program": "dft", "energy_above_hull_meV_per_atom": 5, "magnetic_order": "none"}, "notes_on_the_results": {"notes": ["Without the coupling, neither edge is a threefold level that lies clear of the other bands, so no split-off energy is given."]}, "run_times": {"this_property": ["r²SCAN+SOC single point with band energies (12 atoms, 72 k-points, with a search for the band edges over many further k-points): 48 s on 16 vCPUs (Intel Xeon)."]}}